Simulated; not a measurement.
{"formula": "BaAlRuO6", "space_group": "P312", "property": "band gap", "method": {"name": "HSE06, without phonons or spin–orbit coupling", "program": "dft", "known_error": "In our one test on a magnet of a 4d or 5d metal HSE06's gap was about 2 eV wider than the measured one, and in 44 magnetic insulators of 3d metals it missed by 0.7 eV on average."}, "notes": ["Whether the gap is direct is judged in the zone of the magnetic cell, which is twice as large as the crystal's primitive cell and folds its bands.", "An atomic sphere holds only a third to three quarters of a 4d or 5d ion's spin.", "The remaining notes are on the crystal's structure and ground state.", "r²SCAN can choose the wrong magnetic order, or give one to a crystal that really has none."], "caution": "Some of these results are doubtful; see the notes after them.", "values": {"band_gap_eV": 1.76, "gap_type": "indirect", "least_direct_gap_eV": 1.79, "sizes_of_the_largest_moments_within_atomic_spheres_μB": {"Ru": 0.56}}, "structure": {"cell": {"a": 5.073, "c": 5.644}, "sites": [["Ba", "1a", 0, 0, 0], ["Al", "1d", "1/3", "2/3", 0.5], ["Ru", "1f", "2/3", "1/3", 0.5], ["O", "6l", 0.411, 0.0017, 0.6932]], "relaxed_in": "r²SCAN", "starting_structure": "a calculated one from the Alexandria database"}, "ground_state": {"method": "r²SCAN", "program": "dft", "energy_above_hull_meV_per_atom": 95, "band_gap_eV": 0.59, "magnetic_order": "antiferromagnetic"}, "notes_on_the_results": {"notes": ["HSE06 can hold up moments and open a false gap in a compound of a 4d or 5d metal that is really a metal, as many ruthenates and molybdates are.", "The remaining notes are on the crystal's structure and ground state.", "The ground state leaves out spin–orbit coupling, which is strong on Ru, and can change or remove the moments, and with them the order and any gap."]}, "run_times": {"this_property": ["HSE06 single point with band energies (18 atoms, 32 k-points, bands at 2 k-points, spin-polarised): 53 s on 16 vCPUs (AMD EPYC)."]}}